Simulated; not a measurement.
{"formula": "AgCuPd2F8", "space_group": "P-1", "property": "band gap", "method": {"name": "HSE06, without phonons or spin–orbit coupling", "program": "dft", "known_error": "In our tests HSE06 and r²SCAN disagreed on which magnets are half-metals, as on Co₂MnSi and Co₂FeSi, and we have no test of one spin's gap against measurement."}, "notes": ["HSE06 exaggerates a metal's splitting of the spins, and can make a half-metal of one that really has no such gap, or no moments.", "The calculation keeps the crystal's symmetry, so it could miss a gap that needs orbitals or charges to order, or atoms to pair.", "Spin–orbit coupling, which is left out, can open a gap in a partly filled 4d or 5d shell.", "The remaining notes are on the crystal's structure and ground state.", "Without a U, r²SCAN can turn an insulating oxide or halide with moments into a metal.", "r²SCAN can give a metal moments that are too large, or that the real one lacks, and can choose the wrong order."], "values": {"band_gap_eV": 0.0, "gap_of_one_spin_eV": 2.04, "sizes_of_the_largest_moments_within_atomic_spheres_μB": {"Cu": 0.82, "Pd": 0.43, "F": 0.1}}, "structure": {"cell": {"a": 4.73, "b": 7.054, "c": 9.58, "alpha": 86.97, "beta": 87.32, "gamma": 89.42}, "sites": [["Ag", "2i", 0.0195, 0.4991, 0.2136], ["Cu", "2i", 0.0261, 0.9902, 0.2697], ["Pd", "2i", 0.4726, 0.7887, 0.9671], ["Pd", "2i", 0.498, 0.2538, 0.4982], ["F", "2i", 0.194, 0.2255, 0.651], ["F", "2i", 0.2048, 0.9798, 0.8855], ["F", "2i", 0.21, 0.7384, 0.6521], ["F", "2i", 0.2526, 0.7773, 0.1463], ["F", "2i", 0.2654, 0.4045, 0.9626], ["F", "2i", 0.2766, 0.1944, 0.2049], ["F", "2i", 0.2831, 0.968, 0.4206], ["F", "2i", 0.3059, 0.4771, 0.4109]], "relaxed_in": "r²SCAN", "starting_structure": "a calculated one from the Alexandria database"}, "ground_state": {"method": "r²SCAN", "program": "dft", "energy_above_hull_meV_per_atom": 63, "band_gap_eV": 0.0, "magnetic_order": "ferromagnetic"}, "notes_on_the_results": {"notes": ["It is a half-metal in HSE06: the majority spin has a gap of 2.04 eV, with the Fermi level about 0.6 eV above the gap's lower edge.", "In r²SCAN it is a half-metal too.", "The remaining notes are on the crystal's structure and ground state.", "The crystal's relaxation began in space group C2/m with 12 atoms in the primitive cell, and didn't keep that symmetry."]}, "run_times": {"this_property": ["HSE06 single point with band energies, 2 runs (24 atoms, 64 k-points, bands at 10 k-points, spin-polarised): 37 to 62 min each on 32 vCPUs (AMD EPYC).", "PBEsol+U single point, 2 runs (24 atoms, 8 k-points, spin-polarised): 21 to 24 s each on 4 vCPUs (AMD EPYC).", "PBEsol+U search for the lowest filling of the orbitals (24 atoms, 8 k-points, spin-polarised, light settings): 6.0 min on 4 vCPUs (AMD EPYC).", "Together these used 53 vCPU-hours."]}}